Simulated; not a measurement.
{"reaction": "Se(vinyl)2 → SeH(vinyl) + C2H2", "what": "β-Hydride elimination from vinyl in divinylselenium, in the gas", "ligands": {"vinyl": "vinyl"}, "about": "Each species is calculated as one uncharged molecule in vacuum, in its lowest form found, whatever its form in a real solid, liquid or vapour. Molecules are chosen to fill series, and some have never been made.", "series": ["β-Hydride elimination from vinyl in M(vinyl)2, in the gas", "β-Hydride elimination from X in SeX2, in the gas"], "method": {"program": "The DFT code, in Gaussian basis sets, with all electrons and scalar relativity (X2C).", "structures": "Shapes, conformers and spins were searched with the learned potential OrbMol-v2. The lowest few of each spin were then relaxed in PBE0-D3(BJ), which also gave the harmonic vibrations. That used x2c-TZVPPall on C and H, and the energies' basis on other atoms.", "energies": "Single points on those structures, each with a search for lower electronic states, in x2c-TZVPPall (quadruple zeta from K on) with added diffuse functions, and with no counterpoise correction. Open shells are unrestricted, and so is a singlet where that lowers it. Each species has the spin that is lowest in ωB97M-V, which is the main method. ωB97M(2) is a double hybrid.", "CCSD(T)": "On restricted Hartree–Fock orbitals, in x2c-TZVPPall, plus MP2's change on going to x2c-QZVPPall with added diffuse functions. Hf to Hg instead have cc-pwCVTZ-PP and cc-pwCVQZ-PP, with core potentials. The valence is correlated, with any shells just under it, and the rest is frozen. It isn't extrapolated to a complete basis.", "thermal_terms": "An ideal gas at 1 bar, of rigid rotors with PBE0-D3(BJ)'s unscaled harmonic vibrations. The entropy of modes under about 100 cm⁻¹ is damped by Grimme's formula. Only one conformer counts, so entropies and free energies of floppy molecules are rough. All the methods share these terms, and the spin–orbit shift.", "charges_and_bond_orders": "Intrinsic charges and spin populations come from the DFT code's own form of intrinsic atomic orbitals, and bond orders are Wiberg–Mayer indices in similar orbitals.", "spin_orbit_coupling": "Only degenerate radicals' first-order lowering is counted, from their PBE0 orbitals, or for a free atom from the DFT code's built-in PBE atom."}, "check_against_measurements": "This kind of step is unchecked, as the check had no such case. On 16 measured enthalpies of reductive elimination (of H2, CH4, SiH4 or a halogen, mostly from groups 13 and 14), ωB97M-V is off by a mean of 11 kJ/mol (3.7%), and passes the marks that were set beforehand.", "check_of_the_search": "Of 139 random reactions that were searched again, with 2.5 times the effort and other random starts, 0 of 263 species and 2 of 32 saddles came out over 4 kJ/mol lower. The largest fall in a barrier was 41 kJ/mol (13%). The reaction enthalpies moved by a mean of 0.1 kJ/mol (0.04%). That leaves out 1 whose repeat hadn't ended.", "products_less_reactants": {"enthalpy_at_298_K_kJ_per_mol": {"ωB97M-V": 145.2, "PBE0-D3(BJ)": 168.9, "r²SCAN-D4": 160.9, "ωB97M(2)": 143.5, "CCSD(T)": 140.9}, "agreement": "The 5 values agree on its sign. They span 28 kJ/mol, or 19% of ωB97M-V's.", "its_parts_kJ_per_mol": {"ωB97M-V electronic energy": 162.1, "spin–orbit shift": 0.0, "PBE0-D3(BJ) zero-point energy": -21.0, "heating to 298 K": 4.0}, "PBE0-D3(BJ)_entropy_at_298_K_J_per_mol_K": 142, "ωB97M-V_Gibbs_energy_at_1_bar_kJ_per_mol": {"298 K": 103, "500 K": 73, "700 K": 43}, "D3(BJ)_dispersion's_part_of_PBE0's_value_kJ_per_mol": 8.7}, "barrier": {"path": "One step, in the reactant's spin, in which a hydrogen moves from the ligand's β carbon to the centre, through a four-membered ring. No other mechanism was searched, and one may be faster.", "search": "It's the lowest found in 32 tries with the learned potential OrbMol-v2, refined in ωB97M-V. It was followed downhill to both sides in ωB97M-V too.", "check_against_measurements": "This reaction counts as unchecked, as the check had too few cases like it. A check on 9 measured activation energies (of β-hydride elimination from alkyls of B, Al and Ga, and of the decay of SiH4, Si2H6 and GeH4) missed its marks, as only 5 gave a saddle in PBE0. With ωB97M-V added for such saddles, 9 of the same cases give one, and ωB97M-V is off by a mean of 10 kJ/mol (6.3%), and most on Si2H6, whose saddle lies under its products. Its changes between like molecules are 83% off, and too few are clear for a verdict.", "notes": ["PBE0-D3(BJ) gave no saddle here that could be followed down to both sides, so for this barrier the structures and vibrations of the saddle and the reactants are ωB97M-V's."], "from_the_separate_reactants_to_the_saddle_without_tunnelling": {"enthalpy_at_298_K_kJ_per_mol": {"ωB97M-V": 331.3, "PBE0-D3(BJ)": 319.6, "r²SCAN-D4": 301.4, "ωB97M(2)": 329.0, "CCSD(T)": 315.4}, "agreement": "The 5 values agree on its sign. They span 30 kJ/mol, or 9% of ωB97M-V's.", "its_parts_kJ_per_mol": {"ωB97M-V electronic energy": 354.2, "spin–orbit shift": 0.0, "ωB97M-V zero-point energy": -24.9, "heating to 298 K": 2.0}, "ωB97M-V_entropy_at_298_K_J_per_mol_K": 11, "ωB97M-V_Gibbs_energy_at_1_bar_kJ_per_mol": {"298 K": 328, "500 K": 326, "700 K": 324}, "D3(BJ)_dispersion's_part_of_PBE0's_value_kJ_per_mol": 2.8}, "saddle_in_ωB97M-V_with_PBE0's_charges_and_orders": {"imaginary_wavenumber_cm⁻¹": 981, "breaking": [{"bond": "C–H", "length_Å": 1.308, "order": 0.5}, {"bond": "Se–C", "length_Å": 2.678, "order": 0.49}], "forming": [{"bond": "Se–H", "length_Å": 1.808, "order": 0.44}], "moving_hydrogen's_intrinsic_charge_e": 0.17, "centre's_intrinsic_charge_e": -0.07, "atoms_Å": "Se 0.000 0.000 0.000; C 2.128 -1.178 -1.251; C 2.486 -0.994 -0.079; H 2.481 -1.567 -2.189; H 0.901 -0.744 -1.380; H 2.882 -0.878 0.902; C -1.835 2.088 0.624; C -1.689 0.783 0.433; H -2.789 2.509 0.917; H -1.004 2.769 0.499; H -2.529 0.110 0.560"}}, "rates": {"method": "Transition-state theory for this one path, with no tunnelling or recrossing. It's capped where the step or its reverse would outrun the collisions of hard spheres 5 Å across. It's the forward rate alone, in the high-pressure limit, so a small molecule at a reactor's pressure can be far slower, and a surface far faster. The rates aren't checked against measurements, and an error of 10 kJ/mol changes one 8-fold at 300 °C. The methods share their entropies, whose error can be tenfold too, and isn't in the spread.", "200 °C": {"log10_of_the_rate_per_s": {"ωB97M-V": -23.1, "PBE0-D3(BJ)": -21.8, "r²SCAN-D4": -19.8, "ωB97M(2)": -22.8, "CCSD(T)": -21.3}, "spread_across_methods_in_powers_of_ten": 3.3, "in_ωB97M-V": {"set_by": "the saddle", "ΔH_kJ_per_mol": 333, "log10_of_the_prefactor_of_exp(−ΔH/RT)_per_s": 13.7}}, "300 °C": {"log10_of_the_rate_per_s": {"ωB97M-V": -16.6, "PBE0-D3(BJ)": -15.5, "r²SCAN-D4": -13.9, "ωB97M(2)": -16.4, "CCSD(T)": -15.1}, "spread_across_methods_in_powers_of_ten": 2.7, "in_ωB97M-V": {"set_by": "the saddle", "ΔH_kJ_per_mol": 333, "log10_of_the_prefactor_of_exp(−ΔH/RT)_per_s": 13.8}}, "400 °C": {"log10_of_the_rate_per_s": {"ωB97M-V": -12.0, "PBE0-D3(BJ)": -11.1, "r²SCAN-D4": -9.7, "ωB97M(2)": -11.9, "CCSD(T)": -10.8}, "spread_across_methods_in_powers_of_ten": 2.3, "in_ωB97M-V": {"set_by": "the saddle", "ΔH_kJ_per_mol": 334, "log10_of_the_prefactor_of_exp(−ΔH/RT)_per_s": 13.9}}}, "species": [{"species": "Se(vinyl)2", "name": "divinylselenium", "formula": "C4H6Se", "spin": "singlet", "starts_relaxed": {"by the learned potential": 32, "by DFT, until clearly higher": 2}, "in_PBE0-D3(BJ)": {"bonds_to_the_centre": [{"ligand": "vinyl", "count": 2, "distances_Å": {"Se–C": 1.889}, "bond_order": 1.04, "relaxed_force_constant_N_per_m": 296, "ligand's_intrinsic_charge_e": -0.12}], "angles_degrees": {"C–Se–C": [99]}, "centre's_charge_e": {"intrinsic": 0.27, "Bader": 0.33}, "dipole_moment_D": 0.8, "highest_filled_level_eV": -6.12, "orbital_gap_eV": 5.58, "zero_point_energy_kJ_per_mol": 223.2, "entropy_at_298_K_J_per_mol_K": 344, "strongest_harmonic_infrared_bands_[cm⁻¹,km/mol]": [[918, 39], [949, 34], [989, 25], [1657, 38], [1666, 40]], "atoms_Å": "Se 0.000 0.000 0.000; C 2.679 -0.846 0.402; C 1.843 0.181 0.374; H 3.745 -0.683 0.516; H 2.339 -1.870 0.304; H 2.181 1.206 0.486; C -0.038 1.844 2.225; C -0.676 1.289 1.204; H -0.531 2.595 2.830; H 0.975 1.573 2.496; H -1.699 1.558 0.964"}}, {"species": "SeH(vinyl)", "name": "hydrido(vinyl)selenium", "formula": "C2H4Se", "spin": "singlet", "starts_relaxed": {"by the learned potential": 32, "by DFT, until clearly higher": 4}, "in_PBE0-D3(BJ)": {"bonds_to_the_centre": [{"ligand": "H", "count": 1, "distances_Å": {"Se–H": 1.466}, "bond_order": 0.98, "relaxed_force_constant_N_per_m": 345, "ligand's_intrinsic_charge_e": 0.07}, {"ligand": "vinyl", "count": 1, "distances_Å": {"Se–C": 1.889}, "bond_order": 1.07, "relaxed_force_constant_N_per_m": 295, "ligand's_intrinsic_charge_e": -0.13}], "angles_degrees": {"C–Se–H": [95]}, "centre's_charge_e": {"intrinsic": 0.06, "Bader": 0.26}, "dipole_moment_D": 0.67, "highest_filled_level_eV": -6.4, "orbital_gap_eV": 6.08, "zero_point_energy_kJ_per_mol": 130.8, "entropy_at_298_K_J_per_mol_K": 286, "strongest_harmonic_infrared_bands_[cm⁻¹,km/mol]": [[574, 21], [912, 41], [992, 18], [1041, 18], [1667, 46]], "atoms_Å": "Se 0.000 0.000 0.000; H -1.261 0.082 -0.743; C -1.470 2.209 1.159; C -0.382 1.454 1.145; H -1.562 3.017 1.875; H -2.295 2.055 0.474; H 0.431 1.627 1.841"}}, {"species": "C2H2", "name": "acetylene", "formula": "C2H2", "smiles": "C#C", "spin": "singlet"}], "run_times": ["search over shapes, conformers and spins, with the learned potential OrbMol-v2, 3 runs (4 to 11 atoms): 14 to 81 s each on 4 vCPUs (AMD EPYC, Intel Xeon).", "PBE0-D3(BJ) relaxations and vibrations, in the DFT code, 3 runs (4 to 11 atoms): 8 to 146 s each on 4 vCPUs (AMD EPYC).", "single points in four functionals, with PBE0's charges and bond orders, in the DFT code, 5 runs (4 to 11 atoms): 18 to 210 s each on 4 vCPUs (AMD EPYC).", "CCSD(T) in a triple-zeta basis, and MP2 in a quadruple-zeta one, in the DFT code, 3 runs (11 atoms): 35 to 54 s each on 16 vCPUs (AMD EPYC).", "CCSD(T) in a triple-zeta basis, and MP2 in a quadruple-zeta one, in the DFT code (7 atoms): 20 s on 8 vCPUs (AMD EPYC).", "CCSD(T) in a triple-zeta basis, and MP2 in a quadruple-zeta one, in the DFT code (4 atoms): 8 s on 4 vCPUs (AMD EPYC).", "search for the saddle point, with the learned potential OrbMol-v2 (11 atoms): 287 s on 4 vCPUs (Intel Xeon).", "PBE0-D3(BJ) saddle search and vibrations, in the DFT code (11 atoms): 704 s on 4 vCPUs (AMD EPYC).", "ωB97M-V saddle search, relaxations and vibrations, in the DFT code (11 atoms): 820 s on 8 vCPUs (AMD EPYC)."]}